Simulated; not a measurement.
{"formula": "Si(PO4)(OH)", "space_group": "C2/c", "property": "spin–orbit splittings at the band edges", "method": {"name": "r²SCAN with spin–orbit coupling", "program": "dft", "known_error": "In our tests on 11 semiconductors with no atom heavier than tellurium, r²SCAN's split-off energies were typically 5% under the measured ones (in Carrier and Wei, arXiv:cond-mat/0403409), while its gaps are usually too narrow, and its spin splittings have had only one test against measurement (Sakano et al., arXiv:1205.3005)."}, "notes": ["The bands, and so the gap, were made self-consistent with spin–orbit coupling, with no atom moved.", "The crystal has an inversion, which with time reversal keeps every level twofold, so no band's spins are split.", "Coordinates of k are in the reciprocal axes of the conventional cell.", "The remaining notes are on the crystal's structure and ground state.", "The gap in r²SCAN is typically 20 to 30% too narrow, by our tests."], "structure": {"cell": {"a": 6.854, "b": 6.91, "c": 6.86, "beta": 119.65}, "sites": [["H", "4e", 0, 0.5248, 0.25], ["Si", "4c", 0.25, 0.25, 0], ["P", "4e", 0, 0.12, 0.25], ["O", "4e", 0, 0.6655, 0.25], ["O", "8f", 0.1022, 0.2566, 0.1504], ["O", "8f", 0.1793, 0.0089, 0.9317]], "relaxed_in": "r²SCAN", "starting_structure": "a calculated one from the Materials Project"}, "values": {"r²SCAN_gap_without_the_coupling_eV": 6.72, "r²SCAN_gap_with_the_coupling_eV": 6.72, "valence_top_at": "zone-boundary point k = (0.5, 0.5, −0.5)", "conduction_bottom_at": "Γ", "valence_spin_splitting_meV": 0, "valence_spin_splitting_coefficient_α_eV_Å": 0, "conduction_spin_splitting_meV": 0, "conduction_spin_splitting_coefficient_α_eV_Å": 0}, "ground_state": {"method": "r²SCAN", "program": "dft", "energy_above_hull_meV_per_atom": 16, "magnetic_order": "none"}, "notes_on_the_results": {"notes": ["Without the coupling, neither edge is a threefold level that lies clear of the other bands, so no split-off energy is given.", "The remaining notes are on the crystal's structure and ground state.", "The crystal's relaxation began in space group P2_1/c with 32 atoms in the primitive cell, and ended within 0.03 Å of the higher symmetry of space group C2/c."]}, "run_times": {"this_property": ["r²SCAN+SOC single point with band energies (16 atoms, 64 k-points, with a search for the band edges over many further k-points): 10 s on 16 vCPUs (AMD EPYC)."]}}